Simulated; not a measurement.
{"formula": "BiMgO2F", "space_group": "P2_1/m", "property": "effective masses", "method": {"name": "r²SCAN without spin–orbit coupling or phonons, as the bare bands' conductivity masses, averaged over each edge's carriers at 300 K", "program": "The DFT code and BoltzTraP2 26.3.1"}, "notes": ["The layers lie in the bc plane.", "By the lengths of its bonds it only just counts as layered, so the mass within its layers needn't be that of separate sheets.", "A carrier's mass is the harmonic mean over directions.", "The distance to the next band is the least at one k-point, among the states within 0.1 eV of the edge.", "Spin–orbit coupling on its heavy atoms can change the masses markedly.", "Coordinates of k are in the reciprocal axes of the conventional cell.", "The remaining notes are on the crystal's structure and ground state.", "With spin–orbit coupling a gap in r²SCAN is usually too narrow, so it needn't be nearer the real one than the gap without."], "caution": "Some of these results are doubtful; see the notes after them.", "structure": {"cell": {"a": 5.001, "b": 3.94, "c": 7.48, "beta": 93.23}, "sites": [["Bi", "2e", 0.2401, 0.25, 0.1428], ["Mg", "2e", 0.1239, 0.25, 0.6303], ["O", "2e", 0.9758, 0.25, 0.8849], ["O", "2e", 1.0067, 0.25, 0.3667], ["F", "2e", 0.4993, 0.25, 0.6826]], "relaxed_in": "r²SCAN", "starting_structure": "a calculated one from the Open Quantum Materials Database"}, "values": {"electron_mass_mₑ": 1.1, "electron_masses_by_direction_mₑ": {"along b": 0.75, "at 4° from [10−1]": 1.0, "at 27° from [101]": 3.0}, "electron_mass_within_layers_mₑ": 0.92, "electron_density_of_states_mass_mₑ": 1.9, "effective_density_of_conduction_states_at_300_K_per_cm3": 6.7e+19, "conduction_bottom_at": "near k = (0.28, 0, 0.25)", "distance_to_the_next_conduction_band_eV": 0.54, "hole_mass_mₑ": 4.6, "hole_masses_by_direction_mₑ": {"at 7° from [101]": 3.7, "along b": 4.0, "at 24° from a": 7.7}, "hole_mass_within_layers_mₑ": 4.1, "hole_density_of_states_mass_mₑ": 5.1, "effective_density_of_valence_states_at_300_K_per_cm3": 2.9e+20, "valence_top_at": "Γ", "distance_to_the_next_valence_band_eV": 0.31}, "ground_state": {"method": "r²SCAN", "program": "dft", "energy_above_hull_meV_per_atom": 37, "magnetic_order": "none"}, "notes_on_the_results": {"notes": ["The remaining notes are on the crystal's structure and ground state.", "Without spin–orbit coupling, a wide gap in r²SCAN of an oxide of Bi is typically within about 10% of the measured edge of absorption."], "on_the_method": {"known_error": "We have no test on bands as narrow as its holes', whose masses depend strongly on the functional, and whose real carriers often hop as small polarons."}}, "run_times": {"this_property": ["r²SCAN single point with band energies, 2 runs (10 atoms, 72 k-points): 7 s (bands at 1 k-point) and 9 s (bands at 104 k-points) on 4 vCPUs (AMD EPYC).", "r²SCAN single point with band energies, 4 runs (10 atoms, 72 k-points): from 5 s (bands at 257 k-points) to 8 s (bands at 320 k-points) on 16 vCPUs, summing to 29 s.", "BoltzTraP2, band interpolation and Boltzmann transport (10 atoms, 5 bands, 610 irreducible k-points): 7 s on 4 vCPUs (AMD EPYC).", "Together these used 9.3 vCPU-minutes."]}}